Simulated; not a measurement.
{"formula": "IrPtZn5", "space_group": "P4/mmm", "property": "Mössbauer parameters", "of": {"nucleus": "193Ir"}, "method": {"name": "r²SCAN", "program": "dft", "known_error": "These runs use's own PAW data, which differ from the ground state's."}, "notes": ["Spin–orbit coupling is left out, which can move the gradients at and beside Ir and Pt. In our tests it moved some heavy elements' by next to nothing, and Bi's in Bi₂Se₃ by over half."], "structure": {"cell": {"a": 4.349, "c": 5.614}, "sites": [["Ir", "1a", 0, 0, 0], ["Pt", "1d", 0.5, 0.5, 0.5], ["Zn", "1b", 0, 0, 0.5], ["Zn", "4i", 0, 0.5, 0.2327]], "relaxed_in": "r²SCAN", "starting_structure": "a calculated one from the Alexandria database"}, "values": {"sites": {"Ir": {"isomer_shift_mm_per_s": 0.39, "quadrupole_splitting_mm_per_s": 0.16}}}, "ground_state": {"method": "r²SCAN", "program": "dft", "energy_above_hull_meV_per_atom": 100, "magnetic_order": "none"}, "notes_on_the_results": {"notes": ["The parameters are for atoms at rest. Velocities are for the γ ray of 73 keV. The splitting has the sign of eQVzz, for the ground level's tabulated quadrupole moment Q of +751 mb (Stone, IAEA, INDC(NDS)-0833, 2021).", "At Ir, a coarser mesh of k-points changes the quadrupole splitting by 0.05 mm/s.", "So its gradient, in 10²¹ V/m², isn't given as a value: Vzz = +1.05 along c (towards a neighbouring Zn) and η = 0.", "By Löwdin's projections in the DFT code, Ir's d orbitals hold 8.70 electrons, and dxy + dx²−y² − (dxz + dyz)/2 − dz² is +0.12, with z along the axis of Vzz. These counts move charge from anions to cations, so they compare only between sites with like neighbours, and to about 0.03 electron. A positive imbalance makes Vzz more positive, but uneven p orbitals, which aren't counted, often outweigh it.", "The isomer shift is against Ir metal, from the density at the nucleus by a straight line that is fitted to the measured shifts of 7 sites. So few sites make the known error itself unsure, and five of them are complex ions, which we calculated in salts of our own choice."]}, "run_times": {"this_property": ["r²SCAN single point with electric field gradients (7 atoms, 3,872 k-points): 45 s on 4 vCPUs (Intel Xeon).", "r²SCAN single point with electric field gradients on a coarser k-mesh as a check (7 atoms, 1,728 k-points): 17 s on 4 vCPUs (Intel Xeon).", "r²SCAN single point (7 atoms, 768 k-points): 15 s on 4 vCPUs (AMD EPYC).", "Together these used 5.1 vCPU-minutes."]}}